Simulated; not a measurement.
{"formula": "LiTl2PaS4", "space_group": "P2/m", "property": "Bader charges", "method": {"name": "r²SCAN+rVV10, with Bader's analysis of the density", "program": "our DFT code", "known_error": "In our tests on over 100 crystals, our DFT code's and VASP's mean charges of an element differed by 0.01 e in the median, and by about 0.3 e at most, in perchlorates, where our DFT code's match a calculation with all the electrons."}, "notes": ["A Bader charge is not an oxidation state: in a salt it's usually smaller, and in an alloy it also counts how the atoms share the space.", "Our own script averages the atoms' charges, and gives any maximum of the density on a bond between two like atoms of a non-metal or metalloid to those atoms.", "The values leave out spin–orbit coupling.", "The remaining notes are on the crystal's structure and ground state.", "Few compounds of Pa have been made, so a missing competing phase is likelier than usual.", "Without spin–orbit coupling, a narrow gap in r²SCAN+rVV10 of a compound of Sb, Te, Hg or Tl can be too wide as well as too narrow.", "With spin–orbit coupling a gap in r²SCAN+rVV10 is usually too narrow, so it needn't be nearer the real one than the gap without."], "values": {"mean_charges_e": {"Li": 0.91, "Tl": 0.6, "Pa": 2.31, "S": -1.1}, "mean_basin_volumes_Å3": {"Li": 3.9, "Tl": 28.7, "Pa": 18.8, "S": 29.1}}, "structure": {"cell": {"a": 6.518, "b": 4.062, "c": 7.757, "beta": 106.9}, "sites": [["Li", "1a", 0, 0, 0], ["Tl", "1f", 0, 0.5, 0.5], ["Tl", "1g", 0.5, 0, 0.5], ["Pa", "1e", 0.5, 0.5, 0], ["S", "2m", 0.2691, 0, 0.8059], ["S", "2n", 0.2505, 0.5, 0.1986]], "relaxed_in": "r²SCAN+rVV10", "starting_structure": "a calculated one from the Alexandria database"}, "ground_state": {"method": "r²SCAN+rVV10", "program": "our DFT code", "energy_above_hull_meV_per_atom": 0, "magnetic_order": "none"}, "run_times": {"this_property": ["Our DFT code, r²SCAN+rVV10 single point with Bader charges (8 atoms, 200 k-points): 55 s on 4 vCPUs (Intel Xeon)."]}}